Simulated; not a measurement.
{"formula": "La3Ni3Sn", "space_group": "P6_3/m", "property": "optical response and colour of a metal", "method": {"name": "r²SCAN", "program": "dft", "known_error": "In our tests on 21 metals, its reflectance near 633 nm missed the measured one by 4 percentage points in the median, but by 19 to 28 in copper, TiN and AuAl₂, and in an earlier test by 38 in VN."}, "notes": ["The spectrum is that of independent particles, without local fields or spin–orbit coupling. The free electrons' damping isn't calculated, but taken as 0.1 eV. The transitions between bands are smeared by 0.1 eV, and their lifetimes, which would smooth peaks and dips, are left out.", "A reflectance is a flat surface's at normal incidence, and the colour is that of its mirror reflection in daylight. They and ε are means over polarisations. The film is free-standing and has that mean ε, and the sunlight is AM1.5G. The sphere is far smaller than the wavelength, and a value for a range is a mean over photon energy.", "r²SCAN misplaces the f levels of La, so the transitions from or to them are unreliable.", "The lowest plasmon is taken as the first energy at which ε₁ rises through zero with an ε₂ under 2, or under 5 if that zero is sharp. The strongest peak of energy loss can lie far higher. Over 8 eV ε₁ often grazes zero, so the plasmon can be many eV wide, and another zero could have counted. Its energy hasn't been tested against measurement."], "values": {"unscreened_plasma_energy_of_free_electrons_eV": 2.83, "least_unscreened_plasma_energy_over_polarisations_eV": 1.6, "polarisation_of_plasmon_and_onset": "along c", "lowest_plasmon_eV": 11.27, "interband_onset_eV": null, "reflectance_percent": {"450 nm": 54, "550 nm": 60, "633 nm": 61, "650 nm": 60}, "permittivity_at_633_nm": {"ε1": -2.4, "ε2": 28}, "interband_ε2": {"0.5 eV": 37, "0.75 eV": 34, "1 eV": 35, "1.25 eV": 29, "1.5 eV": 28, "2 eV": 26, "3 eV": 12, "5 eV": 7.5}, "plasmonic_quality_−ε1/ε2_at_633_nm": 0.09, "colour_CIELAB": {"L*": 81, "a*": 0, "b*": 5, "C*": 5}, "sunlight_absorbed_by_an_opaque_piece_percent": 42, "daylight_through_a_10_nm_film_percent": 21, "width_of_hyperbolic_range_eV": 0.04, "absorption_of_a_small_sphere_in_water_um2_per_um3": {"400 to 700 nm": 17, "700 to 1350 nm": 4.4}, "mean_interband_ε2_from_800_to_2500_nm": 32}, "structure": {"cell": {"a": 9.812, "c": 4.119}, "sites": [["La", "6h", 0.3684, 0.0577, 0.25], ["Ni", "6h", 0.0171, 0.8662, 0.25], ["Sn", "2c", "1/3", "2/3", 0.25]], "relaxed_in": "r²SCAN", "starting_structure": "a calculated one from the Alexandria database"}, "ground_state": {"method": "r²SCAN", "program": "dft", "energy_above_hull_meV_per_atom": 34, "magnetic_order": "none"}, "notes_on_the_results": {"notes": ["The free electrons' plasma energy is 2.83 eV (1.6 across c and 4.3 along c). The plasmon is given for light polarised along c, where the crystal conducts best. That polarisation's ε₁ first rises through zero at 1.32 eV, but with an ε₂ of 24 that is too damped to count as a plasmon. The lowest zero that is sharp, or has little loss, is the plasmon at 11.27 eV.", "For light polarised along c, the ε₂ of the transitions between bands is already over 1 at 0.3 eV, the lowest energy that is looked at, so no onset is given. A clear window, in which it stays under 1 just above the plasmon, is looked for only where the plasmon lies under 5 eV.", "The absorption of a small sphere of it in water has no strong, clear peak between 0.5 and 5 eV, but rises to 72 μm² per μm³ by 5 eV. The sphere's plasmon needs ε₁ near −3.5 and a small ε₂.", "From 0.3 eV, the lowest energy that is looked at, to 1.32 eV, ε₁ is negative for one polarisation and positive for another, and that is the widest of several such stretches. But to count as hyperbolic it has to be larger in size than ε₂ in both, and no such range is 0.05 eV wide. Within that stretch it comes nearest at 0.37 eV, where ε is 35 + 34i across c and −111 + 92i along c."]}, "run_times": {"this_property": ["r²SCAN single point with independent-particle optics (14 atoms, 275 k-points, 300 bands, k·p interpolation between the k-points): 4.5 min on 4 vCPUs (AMD EPYC)."]}}